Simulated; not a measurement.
{"formula": "Mg2Ag5In3", "space_group": "C2/m", "property": "electric field gradients and quadrupole couplings", "method": {"name": "r²SCAN", "program": "dft", "known_error": "In our tests on 74 crystals, 83 quadrupole couplings of various elements lay typically 10% from the measured ones, and within 25% four times in five, though small ones can be far off."}, "notes": ["The gradients are for atoms at rest. Vzz is the tensor's principal value of largest size. A coupling is the size of eQVzz/h, for the isotope's tabulated quadrupole moment Q (Stone, IAEA, INDC(NDS)-0833, 2021). A site's number counts its element's sites in the structure's order.", "Spin–orbit coupling is left out, which can move the gradients at and beside In. In our tests it moved some heavy elements' by next to nothing, and Bi's in Bi₂Se₃ by over half."], "caution": "Some of these results are doubtful; see the notes after them.", "structure": {"cell": {"a": 9.908, "b": 4.658, "c": 8.823, "beta": 94.05}, "sites": [["Mg", "4i", 0.4566, 0, 0.2165], ["Ag", "2a", 0, 0, 0], ["Ag", "4i", 0.1679, 0, 0.2627], ["Ag", "4i", 0.3372, 0, 0.5333], ["In", "2c", 0, 0, 0.5], ["In", "4i", 0.2486, 0, 0.8755]], "relaxed_in": "r²SCAN", "starting_structure": "a calculated one from the Alexandria database"}, "values": {"sites": {"Mg": {"Vzz_1e21_V_per_m2": -0.63, "asymmetry": 0.42, "isotope": "25Mg", "quadrupole_coupling_size_MHz": 3.03, "highest_NQR_line_MHz": 0.879}, "Ag1": {"Vzz_1e21_V_per_m2": 5.45, "asymmetry": 0.37}, "Ag2": {"Vzz_1e21_V_per_m2": 2.29, "asymmetry": 0.88}, "Ag3": {"Vzz_1e21_V_per_m2": 3.69, "asymmetry": 0.63}, "In1": {"Vzz_1e21_V_per_m2": 19.4, "asymmetry": 0.2, "Vzz_axis": "at 80° to its shortest bond (to Ag)", "isotope": "115In", "quadrupole_coupling_size_MHz": 363, "highest_NQR_line_MHz": 60.3}, "In2": {"Vzz_1e21_V_per_m2": 13.4, "asymmetry": 0.13, "Vzz_axis": "at 90° to its shortest bond (to Ag)", "isotope": "115In", "quadrupole_coupling_size_MHz": 251, "highest_NQR_line_MHz": 41.7}}}, "ground_state": {"method": "r²SCAN", "program": "dft", "energy_above_hull_meV_per_atom": 70, "magnetic_order": "none"}, "notes_on_the_results": {"notes": ["By Löwdin's projections, In1's p orbital along the axis of Vzz holds 0.70 electrons, and the two across it 1.02 each on average; In2's p orbital along the axis of Vzz holds 0.78 electrons, and the two across it 0.98 each on average. These counts move charge from anions to cations, so they compare only between sites with like neighbours, and to about 0.03 electron. In our tests such counts followed large changes of a gradient, but not always those of about 10%.", "At Mg, Ag1, Ag2 and Ag3, a coarser mesh of k-points may change the gradient by up to a quarter, or by 0.04 × 10²¹ V/m² where it is small.", "Where the asymmetry is near 1, Vzz's sign and axis say little."]}, "run_times": {"this_property": ["r²SCAN single point with electric field gradients, 2 runs (10 atoms): 39 s (980 k-points) and 83 s (2,160 k-points) on 16 vCPUs (Intel Xeon).", "r²SCAN single point (10 atoms, 450 k-points): 19 s on 16 vCPUs (AMD EPYC).", "Together these used 38 vCPU-minutes."]}}